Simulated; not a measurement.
{"formula": "C14H18BrNO4S", "space_group": "P2_1", "property": "effective masses", "method": {"name": "r²SCAN+rVV10 without spin–orbit coupling or phonons, as the bare bands' conductivity masses, averaged over each edge's carriers at 300 K", "program": "The DFT code and BoltzTraP2 26.3.1"}, "notes": ["A carrier's mass is the harmonic mean over directions.", "The distance to the next band is the least at one k-point, among the states within 0.1 eV of the edge.", "A density-of-states mass gives the effective density of states at 300 K, and can lie under the conductivity mass where a band isn't parabolic.", "Values are capped at 50 mₑ. A heavier mass is only rough, and the interpolation's noise can make it far too light.", "Coordinates of k are in the reciprocal axes of the conventional cell.", "The remaining notes are on the crystal's structure and ground state.", "In a crystal of molecules, the gap in r²SCAN+rVV10 was typically 35 to 45% narrower than by G₀W₀ in our tests."], "caution": "Some of these results are doubtful; see the notes after them.", "structure": {"cell": {"a": 6.459, "b": 14.882, "c": 7.934, "beta": 96.68}, "sites": [["C", "2a", 0.0408, 0, 0.4133], ["C", "2a", 0.0163, 0.4725, 0.8895], ["C", "2a", 0.1108, 0.0013, 0.253], ["C", "2a", 0.0672, 0.755, 0.4518], ["C", "2a", 0.1812, 0.0276, 0.5681], ["C", "2a", 0.1043, 0.7503, 0.6447], ["C", "2a", 0.1627, 0.4714, 0.5725], ["C", "2a", 0.2169, 0.4433, 0.871], ["C", "2a", 0.2651, 0.2462, 0.9646], ["C", "2a", 0.2924, 0.443, 0.7137], ["C", "2a", 0.3226, 0.7758, 0.719], ["C", "2a", 0.3307, 0.6723, 0.9777], ["C", "2a", 0.3579, 0.7676, 0.9122], ["C", "2a", 0.4715, 0.6593, 0.1403], ["H", "2a", 0.0001, 0.7974, 0.7003], ["H", "2a", 0.04, 0.9718, -0.0126], ["H", "2a", 0.0994, 0.2537, 0.5913], ["H", "2a", 0.17, 0.0998, 0.5909], ["H", "2a", 0.065, 0.6835, 0.6889], ["H", "2a", 0.1394, 0.9941, 0.6816], ["H", "2a", 0.1297, 0.8168, 0.4034], ["H", "2a", 0.1394, 0.6984, 0.3936], ["H", "2a", 0.1683, 0.6628, 0.9986], ["H", "2a", 0.2672, 0.0241, 0.2389], ["H", "2a", 0.2179, 0.4695, 0.4488], ["H", "2a", 0.3443, 0.0129, 0.555], ["H", "2a", 0.2431, 0.8115, 0.9611], ["H", "2a", 0.3602, 0.8435, 0.6795], ["H", "2a", 0.3715, 0.6228, 0.8854], ["H", "2a", 0.4493, 0.4198, 0.702], ["H", "2a", 0.4431, 0.7088, 0.2368], ["H", "2a", 0.4624, 0.5921, 0.1922], ["O", "2a", 0.0855, 0.2677, 0.9709], ["O", "2a", 0.275, 0.4224, 0.1989], ["O", "2a", 0.3138, 0.1686, 0.8951], ["O", "2a", 0.4178, 0.9537, 0.9503], ["N", "2a", 0.4331, 0.3018, 0.0185], ["S", "2a", 0.3819, 0.4112, 0.0513], ["Br", "2a", 0.4637, 0.2024, 0.3818]], "relaxed_in": "r²SCAN+rVV10", "starting_structure": "a measured one from the Crystallography Open Database"}, "values": {"electron_mass_mₑ": 32, "electron_masses_by_direction_mₑ": {"along b": 24, "at 5° from c": 27, "at 5° from the normal to the bc plane": "over 50"}, "electron_density_of_states_mass_mₑ": 13, "effective_density_of_conduction_states_at_300_K_per_cm3": 1.2e+21, "conduction_bottom_at": "zone-boundary point k = (0.5, 0, 0)", "distance_to_the_next_conduction_band_eV": 0.0, "hole_mass_mₑ": "over 50", "hole_masses_by_direction_mₑ": {"at 3° from [101]": 34, "along b": "over 50", "at 15° from [10−1]": "over 50"}, "hole_density_of_states_mass_mₑ": 24, "effective_density_of_valence_states_at_300_K_per_cm3": 3e+21, "valence_top_at": "zone-boundary point k = (0.5, 0, −0.5)", "distance_to_the_next_valence_band_eV": 0.0}, "ground_state": {"method": "r²SCAN+rVV10", "program": "dft", "energy_above_hull_meV_per_atom": 213, "magnetic_order": "none"}, "notes_on_the_results": {"notes": ["Electrons, whose edge lies at the zone-boundary point k = (0.5, 0, 0): 23.7 mₑ along b, 27.1 at 5° from c and 72 at 5° from the normal to the bc plane, with a harmonic mean of 32.2. Their density-of-states mass, with all bands and valleys, is 13.4 mₑ. At the edge's own wavevector, the next band lies 0.07 eV higher. Among the states within 0.1 eV of the edge, that vertical distance falls to zero.", "Holes, whose edge lies at the zone-boundary point k = (0.5, 0, −0.5): 33.6 mₑ at 3° from [101], 140 along b and 180 at 15° from [10−1], with a harmonic mean of 71. Their density-of-states mass, with all bands and valleys, is 24.1 mₑ. At the edge's own wavevector, the next band lies 0.01 eV lower. Among the states within 0.1 eV of the edge, that vertical distance falls to zero.", "A check of the slopes at some points suggests that the interpolation makes the electrons about 14% too heavy."], "on_the_method": {"known_error": "We have no test on crystals of molecules or on bands as narrow as its electrons' and holes', whose masses depend strongly on the functional, and whose real carriers often hop as small polarons."}}, "run_times": {"this_property": ["r²SCAN+rVV10 single point with band energies, 5 runs (78 atoms, 18 k-points): from 27 s (bands at 1 k-point) to 6.6 min (bands at 320 k-points) on 16 vCPUs, summing to 14 min.", "BoltzTraP2, band interpolation and Boltzmann transport (78 atoms, 10 bands, 54 irreducible k-points): 3 s on 4 vCPUs (Intel Xeon).", "Together these used 3.8 vCPU-hours."]}}